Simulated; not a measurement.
{"step": "H2O* + Br* → HBr* + OH*", "face": "tetragonal MoSi₂(110)", "about": "Part of a network of reactions for the thermal atomic layer deposition of MoSi2 on itself. The slab was cut from the crystal at rev-vdW-DF2's lattice (a = 3.215, c = 7.867 Å), and is 6.8 Å thick, with its lowest 50% of atoms held and Mo and Si outermost. In rev-vdW-DF2 its surface energy is 8% above that of the lowest face that was tried, (112), at chemical potentials midway between those of the film's equilibria with its two neighbouring solids. In rev-vdW-DF2's tests of this slab with Cl, CO and an adatom, a finer k-mesh than the energies' moved an energy of adsorption by up to 0.005 eV (0.2%), a wider cell (where the site was the same) by 0.007 eV (0.3%), and more held layers by 0.04 eV (2.1%), where the percentages are of those energies' mean size. The film is taken to be this form of the crystal, though it may grow in another, or be amorphous.", "method": "Plane-wave PAW DFT in our DFT code. rev-vdW-DF2 made the structures and vibrations, from starts that learned potentials proposed, and r²SCAN+rVV10, optB88-vdW and RPBE are single points on those structures. optB88-vdW is close kin to rev-vdW-DF2, so their agreement shows little, and RPBE has no dispersion, so it binds large fragments too weakly. A star marks what is adsorbed. Each fragment is alone in its cell on a clean face, where a film that grows is crowded and rough. Energies are electronic, with no zero-point energy unless they say so. The slab is Mo28Si56, with its lowest 42 atoms held, in a cell of 1.25 nm² by 22.5 Å, with a dipole correction. Its k-mesh is 2×2 shifted for structures and 3×3 for energies, which are extrapolated from a Gaussian smearing of 0.2 eV. Each energy had a search for lower electronic states. rev-vdW-DF2's also tested for a magnet, and the other methods have spin only where it found one. Wavenumbers are with the slab held still, so by the reduced mass the stretch of a bond to one of its atoms is too low, by up to about half where that atom is much the lighter. Reactants and products are each at their lowest found, and apart, from runs that aren't among those timed here. Atoms count as bonded within 1.22 times the sum of their covalent radii plus 0.1 Å, and hollows of different stacking aren't told apart.", "search": "The learned potential PET-MAD began 18 scans and 40 guesses with the bonds half made, and refined the lowest, which it also tried at 24 other places. Another learned potential climbed from 32 copies of the lowest tops. DFT tried 4 of the lowest paths, and a lower one may exist. Moves between sites and conformers are taken to be faster than the step. One calculator jumped between all these structures, which is the likely cause of any warning on its trajectory's energy.", "known_errors": ["Against 15 barriers of small molecules on Ru, Rh, Ir and NiAl, derived from measurements (three are those of functionals that match molecular beams, one of them RPBE), the mean absolute error was 0.41 eV (46% of the mean size) in rev-vdW-DF2, 0.50 (55%) in r²SCAN+rVV10, 0.35 (39%) in optB88-vdW and 0.16 (18%) in RPBE. On average rev-vdW-DF2 put the 7 from the gas 0.56 eV (77%) too low, the 5 splittings on the surface 0.29 eV (31%) too low and the 3 recombinations 0.28 eV (22%) too high. In rev-vdW-DF2, 29 differences between them of over 0.2 eV (0.87 on average) were 58% off, and 86% had the right sign. So rev-vdW-DF2 missed our pass mark (0.2 eV and 25%, with differences under 50% off and 85% right in sign). RPBE met it. Trends between faces are barely tested. No measured case had a halogen, a precursor or a large ligand, or was on Mo or a silicide.", "A random 162 steps were searched again on PET-MAD alone, about three times as hard and from another seed. In rev-vdW-DF2 its top was over 0.1 eV lower (about 14% of a typical barrier) in 24, and that much higher in 11. Only 10 of the lower ones were converged saddles that lead to the products, and those were at most 0.5 eV lower.", "As a test of the program alone, VASP made r²SCAN+rVV10 single points on the same structures for 1099 steps of smaller fragments without spin. Its barriers differed from our DFT code's by a mean 0.004 eV (0.6% of their mean size), and by at most 0.03."], "outcome": "The top is a saddle that was converged on DFT's forces, with a negative curvature along its mode. DFT relaxations from its two sides gave the structures before and after it. Those could stop at 0.05 eV/Å, so either may be a shelf and no true minimum.", "top_above_the_reactants_eV": {"rev-vdW-DF2": 0.87, "r²SCAN+rVV10": 0.9, "optB88-vdW": 0.88, "RPBE": 1.01, "range": "0.14 eV, 15% of their mean size (0.03 eV without RPBE)"}, "reaction_energy_eV": {"rev-vdW-DF2": 0.87, "r²SCAN+rVV10": 0.92, "optB88-vdW": 0.89, "RPBE": 1.0, "range": "0.13 eV, 14% of their mean size (0.05 eV without RPBE)", "signs": "agree"}, "rates": {"about": "By transition-state theory, at kT/h over the highest in free energy of the top and the two sides, with no tunnelling, diffusion or count of equivalent paths. Where two fragments meet, a constant is per site, and is to be multiplied by both coverages. The adsorbate's atoms vibrate harmonically on a rigid slab, with imaginary modes and those under 50 cm⁻¹ raised to that, which understates the entropy of what is loosely bound.", "°C": [200, 300, 400], "forward": {"rev-vdW-DF2_zero_point_change_to_the_top_eV": -0.11, "rev-vdW-DF2_prefactor_over_the_top_at_300_°C_per_s": "6.6e+11", "log10_rate_constant_per_s": {"rev-vdW-DF2": [3.7, 5.1, 6.1], "r²SCAN+rVV10": [3.3, 4.8, 5.8], "optB88-vdW": [3.6, 5.0, 6.0], "RPBE": [2.1, 3.8, 5.0], "range": [1.6, 1.3, 1.1], "range_without_RPBE": [0.4, 0.3, 0.3]}}, "backward": {"rev-vdW-DF2_zero_point_change_to_the_top_eV": -0.01, "rev-vdW-DF2_prefactor_over_the_top_at_300_°C_per_s": "3.8e+12", "log10_rate_constant_per_s": {"rev-vdW-DF2": [12.7, 12.7, 12.7], "r²SCAN+rVV10": [12.8, 12.8, 12.8], "optB88-vdW": [12.7, 12.7, 12.7], "RPBE": [12.4, 12.5, 12.5], "range": [0.4, 0.3, 0.3], "range_without_RPBE": [0.1, 0.1, 0.1]}}}, "in_rev-vdW-DF2": {"apart": {"H2O*": "O to 1 Mo", "Br*": "Br to 1 Mo", "HBr*": "Br to 1 Mo", "OH*": "O to 1 Mo and 1 Si"}, "along_the_path": {"before": {"eV_against_the_top_on_the_structures_mesh": -0.58, "parting_O1–H2_Å": 1.02, "forming_H2–Br4_Å": 2.08, "bonded": "O to 1 Si; Br to 1 Mo"}, "top": {"eV_against_the_top_on_the_structures_mesh": 0.0, "parting_O1–H2_Å": 2.79, "forming_H2–Br4_Å": 1.45, "bonded": "O to 1 Mo and 1 Si; Br to 1 Mo"}, "after": {"eV_against_the_top_on_the_structures_mesh": 0.0, "parting_O1–H2_Å": 3.31, "forming_H2–Br4_Å": 1.46, "bonded": "O to 1 Mo and 1 Si; Br to 1 Mo"}}, "at_the_top": {"bonds_to_the_slab_Å": {"O1–Si(s)": [1.81], "O1–Mo(s)": [2.35], "Br4–Mo(s)": [2.77]}, "own_bonds_Å": {"O1–H3": 0.98, "H2–Br4": 1.45}, "bader_charge_e": -0.78, "bader_charges_e": {"O1": -1.34, "H2": 0.14, "H3": 0.54, "Br4": -0.11}, "work_function_eV": {"clean": 4.45, "with_it": 4.07}, "d_band_centre_of_the_bonded_atoms_when_clean_eV": -0.11, "largest_move_of_a_slab_atom_Å": 0.18, "wavenumbers_cm-1": "132i 46 55 100 231 239 430 455 671 830 2340 3489", "structure_Å": "O1 0.00 0.00 1.58; H2 2.27 -0.66 3.07; H3 -0.61 0.60 2.06; Br4 3.27 0.32 2.68; Si(s) 0.64 0.84 0.11; Mo(s) -1.12 -1.27 -0.04; Mo(s) 3.15 0.23 -0.09"}}, "run_times": ["a search for a fragment's poses with the learned potential PET-MAD (87 atoms): 142 s on 16 vCPUs (Intel Xeon).", "a search for a step's saddles with the learned potential PET-MAD (88 atoms): 2,508 s on 16 vCPUs (AMD EPYC).", "rev-vdW-DF2 search for a saddle and its ends in our DFT code, with the learned potential PET-MAD choosing the steps, 2 runs (88 atoms): 978 to 3,110 s each on 16 vCPUs (Intel Xeon).", "rev-vdW-DF2 relaxation of a slab in our DFT code (84 atoms): 23 s on 16 vCPUs (AMD EPYC).", "rev-vdW-DF2 single point on a slab in our DFT code, with a search for lower electronic states, 3 runs (84 to 88 atoms): 35 to 484 s each on 16 vCPUs (AMD EPYC, Intel Xeon).", "r²SCAN+rVV10 single point on a slab in our DFT code, with a search for lower electronic states, 2 runs (84 to 88 atoms): 141 to 251 s each on 16 vCPUs (AMD EPYC, Intel Xeon).", "optB88-vdW single point on a slab in our DFT code, with a search for lower electronic states, 2 runs (84 to 88 atoms): 63 to 80 s each on 16 vCPUs (AMD EPYC, Intel Xeon).", "RPBE single point on a slab in our DFT code, with a search for lower electronic states, 2 runs (84 to 88 atoms): 101 to 117 s each on 16 vCPUs (Intel Xeon).", "searches for saddles and their ends with a learned potential, and not DFT (88 atoms): 24 s on one shared H100.", "rev-vdW-DF2 force constants of an adsorbate by finite differences in our DFT code (88 atoms): 636 s on 16 vCPUs (Intel Xeon)."]}